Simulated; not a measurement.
{"formula": "La2RhAs2", "space_group": "P6_3/mmc", "property": "orbital make-up of the electronic states", "method": {"name": "r²SCAN+rVV10, with Löwdin's projections of the states", "program": "our DFT code", "known_error": "In our tests on 61 crystals, our DFT code and VASP agreed within 0.05 eV on a centre and 1 point on a share nine times in ten, but another choice of orbitals often changes a share by 10 to 60% of itself, and typically moves a centre by 0.1 eV, or by 0.3 for an early metal's d and 0.7 for a metal's p."}, "notes": ["Our DFT code projects the states on free atoms' orbitals, made orthogonal by Löwdin's method, and our own script averages over energy, so counts and shares are approximate.", "A shell's centre is the mean energy of the middle 80% of its filled states, over all its element's atoms, and its marks are the means around their 10% and 90% points. Its count includes its share of the bonds, so a formally empty shell has one too.", "Energies are from the Fermi level, and states are counted down to −12 eV, or −17 for La 5d, As 4s and As 4p. A shell may have gaps between its marks, so its centre is a mean and needn't be a level. Weight in a distant band can pull a mark far out, and the centre too.", "Densities of states are of both spins, and are converged to about 5%, except beside narrow peaks and in dips. Those at the Fermi level are averaged over about 0.1 eV, so beside a steep edge they take in its tail.", "The rest of the states lies in shells that aren't named, such as most elements' outer s, or in no orbital, as between the atoms. Most metals' empty p shells aren't projected on, so their neighbours' counts and shares take in part of that weight.", "The d shell of La is wide enough to take in part of the neighbours' states, so its weight in the filled states and at the Fermi level can be too high.", "The f shell of La is empty in the free atom, so its count is mixed in from other states, and its weight in the filled states and at the Fermi level depends much on the projection."], "values": {"filled_shells": {"La 5d": {"electrons_per_atom": 1.9, "centre_eV": null, "lower_mark_eV": null, "upper_mark_eV": -0.5}, "La 4f": {"electrons_per_atom": 0.2, "centre_eV": -1.31, "lower_mark_eV": -4.4, "upper_mark_eV": -0.2}, "Rh 4d": {"electrons_per_atom": 8.4, "centre_eV": -1.96, "lower_mark_eV": -4.0, "upper_mark_eV": -0.4}, "As 4s": {"electrons_per_atom": 1.5, "centre_eV": -10.26, "lower_mark_eV": -11.4, "upper_mark_eV": -8.7}, "As 4p": {"electrons_per_atom": 3.8, "centre_eV": -2.33, "lower_mark_eV": -4.8, "upper_mark_eV": -0.5}}, "states_at_the_fermi_level_per_eV_per_atom": 0.68, "mean_states_per_eV_per_atom_in_ranges_from_the_fermi_level": {"−1.5 to 0 eV": 0.98, "−0.3 to 0 eV": 0.88, "0 to 0.3 eV": 0.29, "0 to 1.5 eV": 0.37}, "shares_at_the_fermi_level_percent": {"Rh 4d": 45, "As 4p": 29, "La 5d": 19, "La 4f": 4, "As 4s": 1, "the rest": 4}, "states_at_the_fermi_level_per_eV_per_atom_of_its_element": {"La 5d": 0.31, "La 4f": 0.059, "Rh 4d": 1.51, "As 4s": 0.01, "As 4p": 0.49}}, "structure": {"cell": {"a": 4.274, "c": 15.662}, "sites": [["La", "4f", "1/3", "2/3", 0.6167], ["Rh", "2b", 0, 0, 0.25], ["As", "2a", 0, 0, 0], ["As", "2c", "1/3", "2/3", 0.25]], "relaxed_in": "r²SCAN+rVV10", "starting_structure": "a calculated one, made by putting other elements into a structure from the Materials Project or the Crystallography Open Database and relaxing it with the learned potential PET-OMat"}, "ground_state": {"method": "r²SCAN+rVV10", "program": "our DFT code", "energy_above_hull_meV_per_atom": 50, "magnetic_order": "none"}, "notes_on_the_results": {"notes": ["Part of La 5d lies far down, among the s bands, which pull its lower mark down to −8.3 eV, and can pull its centre too, which comes out at −2.37 eV, so neither is given as a value.", "Within 1.5 eV of the Fermi level the density of states, per eV and atom and averaged over about 0.1 eV, is highest (1.33) at −1.15 eV. It stays above half of that from −2.53 to −0.33 eV, which reaches beyond those 1.5 eV. Within 1.5 eV of the Fermi level it is lowest (0.19) at +0.30 eV."]}, "run_times": {"this_property": ["Our DFT code, r²SCAN+rVV10 single point with density of states (10 atoms, 300 k-points, 1,620-point k-mesh for the density of states): 17 s on 16 vCPUs (AMD EPYC)."]}}